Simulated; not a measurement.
{"formula": "MgCo5MnO12", "space_group": "P1", "property": "magnetic ground state among collinear orders", "method": {"name": "r²SCAN+U+rVV10 (U = 2.3 eV on Co and 1.7 eV on Mn)", "program": "dft", "known_error": "On oxides and halides with a U in our tests, it told rightly whether a magnet has a net moment or is an antiferromagnet in 158 of 184, missed measured ordered moments by 0.3 μB on average, and gave an order to 10 of 11 that really have none. Its competing phases and elements may have used any of our builds. Put on one zero, their energies agreed within 0.13 meV per atom in nine of ten, but about one magnetic run in fifty ended in another state."}, "notes": ["The moments are spins alone, and a site's is that within a sphere whose radius is about 0.4 of its atom's shortest bond.", "A label such as Co1 counts that element's sites, in the structure's order.", "In our tests on oxides, the gap in r²SCAN with a U missed measured ones by 0.5 eV on average, and was about as often too wide as too narrow."], "caution": "Some of these results are doubtful; see the notes after them.", "structure": {"cell": {"a": 4.843, "b": 4.846, "c": 9.36, "alpha": 80.11, "beta": 85.14, "gamma": 60.02}, "sites": [["Mg", "1a", 0.0104, -0.008, -0.0014], ["Co", "1a", 0.0078, 0.5695, 0.261], ["Co", "1a", 0.0089, 0.0859, 0.7169], ["Co", "1a", 0.342, 0.9056, 0.2578], ["Co", "1a", 0.6727, 0.2396, 0.261], ["Co", "1a", 0.6756, 0.7461, 0.7362], ["Mn", "1a", 0.3423, 0.4138, 0.7335], ["O", "1a", 0.0031, 0.2687, 0.1498], ["O", "1a", 0.0106, 0.7285, 0.8408], ["O", "1a", 0.0086, 0.455, 0.6289], ["O", "1a", 0.0055, 0.8721, 0.3587], ["O", "1a", 0.3301, 0.6146, 0.1498], ["O", "1a", 0.3409, 0.2084, 0.3581], ["O", "1a", 0.3243, 0.0458, 0.8409], ["O", "1a", 0.3484, 0.7755, 0.6286], ["O", "1a", 0.6773, 0.5359, 0.3581], ["O", "1a", 0.6688, 0.1153, 0.6289], ["O", "1a", 0.6865, 0.9417, 0.1495], ["O", "1a", 0.6931, 0.3595, 0.8408]], "relaxed_in": "r²SCAN+U+rVV10 (U = 2.3 eV on Co and 1.7 eV on Mn)", "starting_structure": "a calculated one from the Materials Project"}, "values": {"magnetic_order": "ferrimagnetic", "kind_of_order_is_decided_in_this_method": false, "net_moment_μB_per_formula_unit": 2.0, "magnetisation_T": 0.12, "site_moments_μB": {"Co1": -1.0, "Co2": -0.9, "Co4": 1.01, "Mn": 2.61, "O3": -0.04, "O8": -0.04, "O10": -0.04}, "list_of_orders": [{"order": "spins opposed in all of the Co1–Co4 pairs at 2.79 Å, all of the Co2–Mn pairs at 2.80 Å, none of the Co1–Co2 pairs at 4.51 Å and all of the Co4–Mn pairs at 5.12 Å", "energy_meV_per_magnetic_atom": -14.0}, {"order": "the ground state's order (spins opposed in all of the Co1–Co4 pairs at 2.79 Å, all of the Co2–Mn pairs at 2.80 Å, none of the Co1–Co2 pairs at 4.51 Å and none of the Co4–Mn pairs at 5.12 Å)", "energy_meV_per_magnetic_atom": -14.0}, {"order": "spins opposed in all of the Co1–Co4 pairs at 2.79 Å, all of the Co2–Mn pairs at 2.80 Å, all of the Co1–Co2 pairs at 4.51 Å and all of the Co4–Mn pairs at 5.12 Å", "energy_meV_per_magnetic_atom": -14.0}, {"order": "parallel spins", "energy_meV_per_magnetic_atom": 0}]}, "ground_state": {"method": "r²SCAN+U+rVV10", "program": "dft", "energy_above_hull_meV_per_atom": 130}, "notes_on_the_results": {"notes": ["By their coarse meshes of k-points, the list's energies can be several meV off.", "The magnetic order is undecided, since the lowest states are too close to rank with confidence. One of them has opposed spins and no net moment, and the values are for another. Spins are opposed in all of the Co1–Co4 pairs at 2.79 Å and in all of the Co2–Mn pairs at 2.80 Å.", "This is the lowest state found from 46 collinear starts. The list's distances and energies, per magnetic atom, are from rougher runs with fewer k-points, on the structure relaxed from parallel spins. With the two compared states relaxed and with the full k-points, this state lies 14.7 meV per magnetic atom below parallel spins. The list leaves out further states, from −14.0 up. The atoms that count as magnetic here are 3/5 of the Co and all of the Mn.", "The electrons with a U may settle in several states, and this is the lowest that a search found in this cell. A run that starts from free atoms' orbitals, with high parallel spins, ends instead in a metal. That lies 225 meV per atom above the lowest state that a search of the orbitals finds, with both on a starting guess that a learned potential had relaxed and DFT hadn't."]}}